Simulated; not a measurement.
{"guest": "H", "face": "Mo(321)", "about": "H on the face and between the atoms under it. That bears on whether it gathers at the face of a growing film of Mo, or is buried in it. The face was cut from the crystal with a = 3.15 Å. It has narrow (110) terraces, between close-packed steps.", "coverage": "1 H atom in the cell, or 1.8 on each nm²", "method": "Plane-wave PAW DFT in VASP 6.6.1, with its usual datasets at 450 eV. rev-vdW-DF2 made the structures, from the proposals of the learned potential PET-MAD. RPBE, BEEF-vdW and r²SCAN+rVV10 are single points on those, with all lengths scaled to each one's own lattice. The face is an ideal one, in a small cell with no other defect, and energies are electronic unless they say otherwise. The slab is Mo39, 9.9 Å thick with its lowest 12 atoms held, in a cell of 0.56 nm² by 23.6 Å. Its k-mesh is 3×3 for structures and 4×5 shifted for energies, which are extrapolated from a Gaussian smearing of 0.2 eV, and have a dipole correction. The slab's runs have no spin, and each state was tested for a magnet from one start in rev-vdW-DF2. Against rev-vdW-DF2's, lengths are +0.9% in RPBE, +0.6% in BEEF-vdW, +0.0% in r²SCAN+rVV10. A depth is measured from the surface that a ball of radius 4 Å traces as it rolls over the film's nuclei. An atom is on the face where that is negative, shallow down to 2.15 Å, and deep from there to 4.3 Å.", "search": "PET-MAD relaxed 224 starts of the atom, on the face and under it, and found 39 minima that leave the other atoms on their sites. DFT relaxed the lowest few of each zone, and also started in up to three shallow holes where PET-MAD has no minimum. A zone's state is the lowest that ended there. Any structure in which whole planes of the film had slid was set aside, even if lower, since these values are for the unfaulted film. PET-MAD then tried 96 bands between near minima, and 48 pushes of the atom. A top is the highest saddle that DFT converged on the lowest route that was found between two states, and was followed down on both sides. A route may begin at any site on the face whose depth is less than −0.8 Å, since moves along the face are taken to be easier. A lower state or route may exist, and a hop this near the face needn't have the bulk's barrier.", "known_errors": ["Our check against measurements, mostly quoted ones, had only lone atoms in pure metals, with no halogen and only two on a lattice site. It added the interstitials' zero-point energies. For the deepest H's energy against the enthalpy of solution in the bulk, in 14 cases (H), rev-vdW-DF2 was off by a mean 0.11 eV (24% of their mean size), and by 21% in the changes between them, which met our mark. The first figure is 42% in RPBE, 52% in BEEF-vdW and 23% in r²SCAN+rVV10. For the face's state against the deepest, beside the enthalpy of segregation, in 15 cases (C, S, Si and H), rev-vdW-DF2 was off by a mean 0.29 eV (23% of their mean size), and by 56% in the changes between them, which missed our mark. The first figure is 25% in RPBE, 25% in BEEF-vdW and 30% in r²SCAN+rVV10. Those on a lattice site were off by 0.70 eV (50%) and 0.75 eV (79%), against measurements that we had marked beforehand as weak.", "For the barriers against measured ones, most of which are of diffusion in the bulk and were set beside the inner hop's, in 15 cases (C, H, N and O), rev-vdW-DF2 was off by a mean 0.24 eV (18% of their mean size), and by 34% in the changes between them, which missed our mark. The first figure is 17% in RPBE, 19% in BEEF-vdW and 19% in r²SCAN+rVV10.", "In random samples, the differences between a case's states and tops moved by a mean 0.01 eV (1% of their mean size) and at most 0.10 eV, in 174 cases, with two more k-points each way in rev-vdW-DF2. Lone atoms' formation energies then moved by a mean 0.01 eV (1% of their mean size) and at most 0.14 eV, in 171 cases. The Bader charges' grid wasn't tested.", "Our DFT code, a second code with its own datasets, differed on the energies between states and tops by a mean 0.02 eV (1% of their mean size) and at most 0.14 eV, in 122 cases, and in r²SCAN+rVV10 by a mean 0.02 eV (1% of their mean size) and at most 0.15 eV, in 122 cases. It didn't repeat the formation energies.", "On lattice sites, a larger slab moved those differences in rev-vdW-DF2 by a mean 0.11 eV (13% of their mean size) and at most 0.53 eV, in 18 cases, and the formation energies by a mean 0.09 eV (5% of their mean size) and at most 0.59 eV, in 20 cases.", "Between the atoms, a larger slab moved those differences in rev-vdW-DF2 by a mean 0.08 eV (4% of their mean size) and at most 0.37 eV, in 9 cases, and the formation energies by a mean 0.05 eV (4% of their mean size) and at most 0.20 eV, in 9 cases.", "With three times the starts, on the same potential, 1 of 119 states and 1 of 15 tops were new or over 0.05 eV lower."], "states": {"on the face": {"formation_energy_eV": {"from": "½ H2, in the gas", "rev-vdW-DF2": -0.75, "RPBE": -0.66, "BEEF-vdW": -0.65, "r²SCAN+rVV10": -0.88, "range": "0.23 eV, 31% of their mean size", "signs": "agree"}, "in_rev-vdW-DF2": {"depth_Å": -1.56, "height_over_the_clean_face's_outermost_atoms_Å": 1.37, "nearest_neighbours_Å": {"Mo": [1.9, 1.9]}, "bader_charge_e": -0.44, "largest_move_of_a_film_atom_Å": 0.08, "strain_energy_of_the_film_without_its_guests_on_the_structures_mesh_eV": 0.05, "wavenumbers_cm-1": "358 1166 1256", "it_and_its_neighbours_Å": "H 0.00 0.00 1.37; Mo -1.38 -0.05 0.07; Mo 1.34 -0.12 0.02"}}, "shallow": {"formation_energy_eV": {"from": "½ H2, in the gas", "rev-vdW-DF2": 0.58, "RPBE": 0.69, "BEEF-vdW": 0.74, "r²SCAN+rVV10": 0.54, "range": "0.20 eV, 31% of their mean size", "signs": "agree"}, "energy_over_that_on_the_face_eV": {"rev-vdW-DF2": 1.33, "RPBE": 1.35, "BEEF-vdW": 1.38, "r²SCAN+rVV10": 1.42, "range": "0.09 eV, 7% of their mean size", "signs": "agree"}, "in_rev-vdW-DF2": {"depth_Å": 1.24, "height_over_the_clean_face's_outermost_atoms_Å": -2.49, "nearest_neighbours_Å": {"Mo": [1.83, 1.83, 1.86, 1.88]}, "bader_charge_e": -0.46, "largest_move_of_a_film_atom_Å": 0.12, "strain_energy_of_the_film_without_its_guests_on_the_structures_mesh_eV": 0.21, "wavenumbers_cm-1": "1009 1370 1494", "it_and_its_neighbours_Å": "H 0.00 0.00 -2.49; Mo 1.42 -0.32 -1.38; Mo 0.51 -0.81 -4.05; Mo -1.45 -0.33 -1.37; Mo -0.44 1.70 -3.16"}}, "deep": {"formation_energy_eV": {"from": "½ H2, in the gas", "rev-vdW-DF2": 0.56, "RPBE": 0.66, "BEEF-vdW": 0.71, "r²SCAN+rVV10": 0.51, "range": "0.20 eV, 33% of their mean size", "signs": "agree"}, "energy_over_that_on_the_face_eV": {"rev-vdW-DF2": 1.31, "RPBE": 1.32, "BEEF-vdW": 1.36, "r²SCAN+rVV10": 1.39, "range": "0.08 eV, 6% of their mean size", "signs": "agree"}, "in_rev-vdW-DF2": {"depth_Å": 3.78, "height_over_the_clean_face's_outermost_atoms_Å": -4.85, "nearest_neighbours_Å": {"Mo": [1.84, 1.84, 1.85, 1.85]}, "bader_charge_e": -0.48, "largest_move_of_a_film_atom_Å": 0.09, "strain_energy_of_the_film_without_its_guests_on_the_structures_mesh_eV": 0.19, "wavenumbers_cm-1": "1025 1455 1497", "it_and_its_neighbours_Å": "H 0.00 0.00 -4.85; Mo -0.50 -1.77 -4.84; Mo 1.41 0.76 -3.94; Mo -1.42 0.76 -3.95; Mo 0.41 0.24 -6.64"}}}, "barriers": {"rates": "By transition-state theory for one atom, at kT/h over the highest in free energy of the top and the two states, with no tunnelling or count of equivalent paths. Only that atom vibrates, harmonically and as in rev-vdW-DF2, with modes under 50 cm⁻¹ raised to that. At a top it has the two modes across its own motion.", "°C": [200, 300, 400], "from the face to the shallow state": {"route": "PET-MAD's route has 1 saddle. DFT tried the tops of 2 routes.", "inward": {"barrier_eV": {"rev-vdW-DF2": 1.44, "RPBE": 1.45, "BEEF-vdW": 1.48, "r²SCAN+rVV10": 1.53, "range": "0.09 eV, 6% of their mean size"}, "rev-vdW-DF2_zero_point_change_to_the_top_eV": 0.02, "rev-vdW-DF2_prefactor_at_300_°C_per_s": "6.8e+12", "log10_rate_constant_per_s": {"rev-vdW-DF2": [-2.7, 0.0, 1.9], "RPBE": [-2.9, -0.1, 1.8], "BEEF-vdW": [-3.2, -0.4, 1.6], "r²SCAN+rVV10": [-3.7, -0.8, 1.2], "range": [1.0, 0.8, 0.7]}}, "outward": {"barrier_eV": {"rev-vdW-DF2": 0.11, "RPBE": 0.1, "BEEF-vdW": 0.1, "r²SCAN+rVV10": 0.11, "range": "0.01 eV, 10% of their mean size"}, "rev-vdW-DF2_zero_point_change_to_the_top_eV": -0.05, "rev-vdW-DF2_prefactor_at_300_°C_per_s": "1.1e+13", "log10_rate_constant_per_s": {"rev-vdW-DF2": [12.3, 12.5, 12.6], "RPBE": [12.4, 12.5, 12.7], "BEEF-vdW": [12.4, 12.5, 12.7], "r²SCAN+rVV10": [12.2, 12.4, 12.6], "range": [0.2, 0.1, 0.1]}}, "top_in_rev-vdW-DF2": {"depth_Å": 0.88, "height_over_the_clean_face's_outermost_atoms_Å": -2.16, "nearest_neighbours_Å": {"Mo": [1.79, 1.81, 1.85, 2.2, 2.24]}, "bader_charge_e": -0.46, "largest_move_of_a_film_atom_Å": 0.22, "strain_energy_of_the_film_without_its_guests_on_the_structures_mesh_eV": 0.33, "wavenumbers_cm-1": "1264 1874", "it_and_its_neighbours_Å": "H 0.00 0.00 -2.16; Mo 1.38 -0.79 -1.34; Mo -0.57 1.35 -3.23; Mo -1.52 -0.75 -1.41; Mo 0.38 -1.16 -3.99; Mo 0.31 1.73 -0.77"}, "minima_on_its_two_sides_in_rev-vdW-DF2": {"outer": {"is": "on the face", "depth_Å": -1.07, "eV_against_the_top_on_the_structures_mesh": -1.22}, "inner": {"is": "shallow", "depth_Å": 1.23, "eV_against_the_top_on_the_structures_mesh": -0.11}}}, "from the shallow state to the deep state": {"route": "PET-MAD's route has 4 saddles, of which DFT tried the highest 4. DFT tried the tops of 2 routes.", "inward": {"barrier_eV": {"rev-vdW-DF2": 0.23, "RPBE": 0.21, "BEEF-vdW": 0.21, "r²SCAN+rVV10": 0.23, "range": "0.02 eV, 9% of their mean size"}, "rev-vdW-DF2_zero_point_change_to_the_top_eV": -0.04, "rev-vdW-DF2_prefactor_at_300_°C_per_s": "1.1e+13", "log10_rate_constant_per_s": {"rev-vdW-DF2": [10.9, 11.4, 11.7], "RPBE": [11.1, 11.5, 11.8], "BEEF-vdW": [11.1, 11.5, 11.8], "r²SCAN+rVV10": [10.9, 11.3, 11.6], "range": [0.2, 0.2, 0.2]}}, "outward": {"barrier_eV": {"rev-vdW-DF2": 0.24, "RPBE": 0.24, "BEEF-vdW": 0.24, "r²SCAN+rVV10": 0.26, "range": "0.02 eV, 8% of their mean size"}, "rev-vdW-DF2_zero_point_change_to_the_top_eV": -0.04, "rev-vdW-DF2_prefactor_at_300_°C_per_s": "1.1e+13", "log10_rate_constant_per_s": {"rev-vdW-DF2": [10.8, 11.3, 11.6], "RPBE": [10.9, 11.3, 11.6], "BEEF-vdW": [10.9, 11.3, 11.6], "r²SCAN+rVV10": [10.7, 11.1, 11.5], "range": [0.2, 0.2, 0.1]}}, "top_in_rev-vdW-DF2": {"depth_Å": 2.3, "height_over_the_clean_face's_outermost_atoms_Å": -3.29, "nearest_neighbours_Å": {"Mo": [1.78, 1.78, 1.83]}, "bader_charge_e": -0.46, "largest_move_of_a_film_atom_Å": 0.19, "strain_energy_of_the_film_without_its_guests_on_the_structures_mesh_eV": 0.3, "wavenumbers_cm-1": "1279 1992", "it_and_its_neighbours_Å": "H 0.00 0.00 -3.29; Mo -1.38 0.82 -4.06; Mo 0.58 -1.29 -2.21; Mo 1.49 0.79 -4.02"}, "minima_on_its_two_sides_in_rev-vdW-DF2": {"outer": {"is": "shallow", "depth_Å": 1.74, "eV_against_the_top_on_the_structures_mesh": -0.18}, "inner": {"is": "deep", "depth_Å": 2.89, "eV_against_the_top_on_the_structures_mesh": -0.2}}}}, "run_times": ["rev-vdW-DF2 single points on a crystal at several volumes in VASP (1 atoms): 353 s on 16 vCPUs (AMD EPYC).", "RPBE single points on a crystal at several volumes in VASP (1 atoms): 25 s on 16 vCPUs (AMD EPYC).", "BEEF-vdW single points on a crystal at several volumes in VASP (1 atoms): 420 s on 16 vCPUs (AMD EPYC).", "r²SCAN+rVV10 single points on a crystal at several volumes in VASP (1 atoms): 94 s on 16 vCPUs (AMD EPYC).", "a search with the learned potential PET-MAD, 6 runs (39 to 40 atoms): 13 to 1,190 s each on 16 vCPUs (AMD EPYC, Intel Xeon).", "rev-vdW-DF2 relaxation of a slab in VASP, with the learned potential PET-MAD choosing the steps, 14 runs (39 to 40 atoms): 504 to 1,108 s each on 16 vCPUs (AMD EPYC, Intel Xeon).", "rev-vdW-DF2 single point on a slab in VASP, with Bader's charges by critic2, 9 runs (39 to 40 atoms): 419 to 718 s each on 16 vCPUs (AMD EPYC, Intel Xeon).", "RPBE, BEEF-vdW and r²SCAN+rVV10 single points on a slab in VASP, 6 runs (39 to 40 atoms): 1,578 to 3,189 s each on 16 vCPUs (AMD EPYC).", "rev-vdW-DF2 test for spin in VASP (39 atoms): 1,044 s on 16 vCPUs (AMD EPYC).", "rev-vdW-DF2 test for spin, force constants of a guest, and single point without it in VASP, 5 runs (40 atoms): 1,481 to 5,577 s each on 16 vCPUs (AMD EPYC, Intel Xeon).", "rev-vdW-DF2 search for a saddle in VASP, with the learned potential PET-MAD choosing the steps, 7 runs (40 atoms): 744 to 1,386 s each on 16 vCPUs (AMD EPYC, Intel Xeon).", "rev-vdW-DF2 relaxations from a saddle's two sides in VASP, with the learned potential PET-MAD choosing the steps, 2 runs (40 atoms): 1,493 to 2,377 s each on 16 vCPUs (AMD EPYC).", "rev-vdW-DF2 relaxation of a molecule, and its single points in four functionals, in VASP (2 atoms): 132 s on 16 vCPUs (AMD EPYC)."]}